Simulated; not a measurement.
{"formula": "GaSnS3", "space_group": "P2_1", "property": "band gap", "method": {"name": "HSE06, without phonons or spin–orbit coupling, but for the values that name the coupling", "program": "dft", "known_error": "In our tests HSE06 closed several narrow gaps, of up to 0.3 eV, and an optical one of 0.75 eV. A zero can also be false where the real crystal has a lower symmetry."}, "notes": ["The calculation keeps the crystal's symmetry, so it could miss a gap that needs orbitals or charges to order, or atoms to pair."], "values": {"band_gap_eV": 0.0, "band_gap_with_spin_orbit_eV": 0.0}, "structure": {"cell": {"a": 3.724, "b": 6.299, "c": 9.87, "beta": 97.49}, "sites": [["Ga", "2a", 0.0755, 0, 0.2341], ["Sn", "2a", 0.3955, 0.9446, 0.6663], ["S", "2a", 0.0653, 0.648, 0.1963], ["S", "2a", 0.127, 0.1717, 0.4437], ["S", "2a", 0.4613, 0.6511, 0.8678]], "relaxed_in": "r²SCAN+rVV10", "starting_structure": "a calculated one from the Alexandria database"}, "ground_state": {"method": "r²SCAN+rVV10", "program": "dft", "energy_above_hull_meV_per_atom": 95, "band_gap_eV": 0.0, "band_gap_with_spin_orbit_eV": 0.0, "magnetic_order": "none"}, "notes_on_the_results": {"notes": ["When HSE06 is made self-consistent with spin–orbit coupling, there is still no gap."]}, "run_times": {"this_property": ["HSE06 single point with band energies (10 atoms, 72 k-points, bands at 9 k-points): 3.3 min on 16 vCPUs (AMD EPYC).", "r²SCAN+SOC single point with band energies (10 atoms, 126 k-points, with a search for the band edges over many further k-points): 63 s on 16 vCPUs (AMD EPYC).", "HSE06+SOC single point with band energies (10 atoms, 72 k-points, bands at 5 k-points): 63 min on 16 vCPUs (AMD EPYC).", "r²SCAN single point (10 atoms, 40 k-points): 12 s on 4 vCPUs (AMD EPYC).", "r²SCAN single point (10 atoms, 400 k-points): 14 s on 16 vCPUs (AMD EPYC).", "r²SCAN single point with band energies (10 atoms, 192 k-points, bands at 300 k-points): 19 s on 16 vCPUs (AMD EPYC).", "Together these used 18 vCPU-hours."]}}